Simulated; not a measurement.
{"formula": "Pm4SmN5", "space_group": "I4", "property": "band gap", "method": {"name": "HSE06, without phonons or spin–orbit coupling", "program": "our DFT code", "known_error": "In our tests on six semiconductors with 4f electrons in the core, HSE06's gap was narrower than the measured one, mostly an edge of absorption, by 0.35 eV on average and by up to 0.6."}, "notes": ["HSE06's band edges were sought on its k-mesh, at points where the ground state's bands lie at or near their edges, and where its own levels pointed to a narrower gap. So a place that symmetry doesn't fix is usually taken from those bands, and is only rough.", "Real 4f levels can lie within the gap, and absorb light below it.", "Coordinates of k are in the reciprocal axes of the conventional cell.", "The remaining notes are on the crystal's structure and ground state.", "Pm and Sm are calculated as trivalent, with their 4f electrons held in the core, so those moments and levels are left out. Their PAW files are pslibrary's, regenerated with an added f projector that was set by agreement with VASP.", "Sm's empty 4f level may really lie below the conduction band, and narrow the gap."], "structure": {"cell": {"a": 8.046, "c": 5.102}, "sites": [["Pm", "8c", 0.1002, 0.2997, 0], ["Sm", "2a", 0, 0, 0.4995], ["N", "2a", 0, 0, 0.0121], ["N", "8c", 0.0995, 0.2986, 0.5105]], "relaxed_in": "r²SCAN", "starting_structure": "a calculated one from the Alexandria database"}, "values": {"band_gap_eV": 0.65, "gap_type": "indirect", "valence_top_at": "near k = (0.04, 0.04, 0)", "conduction_bottom_at": "zone-boundary point k = (1, 0, 0)", "least_direct_gap_eV": 0.81, "least_direct_gap_at": "zone-boundary point k = (1, 0, 0)"}, "ground_state": {"method": "r²SCAN", "program": "our DFT code", "energy_above_hull_meV_per_atom": 0, "band_gap_eV": 0.19, "magnetic_order_without_4f_moments": "none"}, "run_times": {"this_property": ["Our DFT code, HSE06 single point with band energies, 2 runs (10 atoms, 6×6×6 k-mesh): 5.1 min (bands at 3 k-points) and 7.3 min (bands at 4 k-points) on 16 vCPUs (Intel Xeon)."]}}